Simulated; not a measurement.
{"formula": "BaCaSn", "space_group": "Pnma", "property": "effective masses", "method": {"name": "r²SCAN without spin–orbit coupling or phonons, as the bare bands' conductivity masses, averaged over each edge's carriers at 300 K", "program": "The DFT code and BoltzTraP2 26.3.1", "known_error": "In our tests against HSE06 with spin–orbit coupling, r²SCAN's mean masses were 8% off for the electrons of 12 semiconductors and 13% off for the holes of nine, which were mostly too light."}, "notes": ["A carrier's mass is the harmonic mean over directions.", "The distance to the next band is the least at one k-point, among the states within 0.1 eV of the edge.", "Spin–orbit coupling on its heavy atoms can change the masses markedly.", "Coordinates of k are in the reciprocal axes of the conventional cell."], "structure": {"cell": {"a": 8.898, "b": 5.318, "c": 9.674}, "sites": [["Ba", "4c", 0.0207, 0.25, 0.1818], ["Ca", "4c", 0.1441, 0.25, 0.5728], ["Sn", "4c", 0.2768, 0.25, 0.8929]], "relaxed_in": "r²SCAN", "starting_structure": "a calculated one from the Materials Project"}, "values": {"electron_mass_mₑ": 0.31, "electron_masses_by_direction_mₑ": {"along b": 0.15, "along c": 0.54, "along a": 0.8}, "electron_density_of_states_mass_mₑ": 0.39, "effective_density_of_conduction_states_at_300_K_per_cm3": 6e+18, "conduction_bottom_at": "Γ", "distance_to_the_next_conduction_band_eV": 0.5, "hole_mass_mₑ": 0.88, "hole_masses_by_direction_mₑ": {"along a": 0.61, "along b": 0.65, "along c": 4.2}, "hole_density_of_states_mass_mₑ": 2.3, "effective_density_of_valence_states_at_300_K_per_cm3": 8.6e+19, "valence_top_at": "near k = (0, 0.07, 0.22)", "distance_to_the_next_valence_band_eV": 0.0}, "ground_state": {"method": "r²SCAN", "program": "dft", "energy_above_hull_meV_per_atom": 0, "magnetic_order": "none"}, "notes_on_the_results": {"notes": ["The remaining notes are on the crystal's structure and ground state.", "At its size, the gap in r²SCAN is typically 20 to 40% too narrow, by our tests, and can be under half the real one."]}, "run_times": {"this_property": ["r²SCAN single point with band energies, 6 runs (12 atoms, 54 k-points): from 5 s (bands at 35 k-points) to 20 s (bands at 320 k-points) on 16 vCPUs (AMD EPYC), summing to 87 s.", "r²SCAN single point with band energies (12 atoms, 54 k-points, bands at 1 k-point): 13 s on 4 vCPUs (AMD EPYC).", "BoltzTraP2, band interpolation and Boltzmann transport (12 atoms, 10 bands, 566 irreducible k-points): 15 s on 4 vCPUs (AMD EPYC).", "Together these used 25 vCPU-minutes."]}}